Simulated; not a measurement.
{"formula": "ZnSnF6", "space_group": "R-3", "property": "band gap under pressure", "method": {"name": "r²SCAN, from cells of slightly less and more volume with the shape and atoms relaxed, at 0 K", "program": "dft", "known_error": "In our tests of r²SCAN on nine mostly stiff crystals without moments, the gap's dE/d ln V was on average 1.0 eV from the measured one and its dE/dP 7 meV per GPa, though a soft crystal's error per GPa can be many times that."}, "notes": ["The slopes leave out spin–orbit coupling, which can change them.", "The remaining notes are on the crystal's structure and ground state.", "The gap of a halide in r²SCAN is typically 25 to 35% too narrow, by our tests."], "caution": "Some of these results are doubtful; see the notes after them.", "structure": {"cell": {"a": 5.137, "c": 13.936}, "sites": [["Zn", "3a", 0, 0, 0], ["Sn", "3b", 0, 0, 0.5], ["F", "18f", 0.0037, 0.373, 0.2488]], "relaxed_in": "r²SCAN", "starting_structure": "a calculated one from the Materials Project"}, "values": {"gap_slope_with_pressure_meV_per_GPa": 24.1, "gap_slope_with_log_volume_eV": -0.53, "least_direct_gap_slope_with_log_volume_eV": -0.53, "hydrostatic_bulk_modulus_GPa": 21.9}, "ground_state": {"method": "r²SCAN", "program": "dft", "energy_above_hull_meV_per_atom": 0, "band_gap_eV": 4.65, "band_gap_with_spin_orbit_eV": 4.64, "magnetic_order": "none"}, "notes_on_the_results": {"notes": ["With 2% less and more volume (steps of 0.02 in ln V), and the shape and atoms relaxed, the pressure changes by +0.47 and −0.41 GPa, which is a bulk modulus of 21.9 GPa. Each 1% of volume changes a by 0.54% and c by −0.08%.", "The r²SCAN gap changes by +9 meV when squeezed and by −12 meV when stretched, so dE/d ln V is −0.53 eV and dE/dP is 24.1 meV per GPa.", "The gap stays direct, so the least direct gap has nearly the same slope.", "A slope of under 1 eV in the volume is within the method's error, so even its sign is unsure."]}, "run_times": {"this_property": ["r²SCAN relaxation in a fixed cell, 5 runs (8 atoms, 432 k-points): from 4 s (1 step) to 8 s (4 steps) on 16 vCPUs (AMD EPYC), summing to 31 s.", "r²SCAN single point with band energies, 3 runs (8 atoms, 98 k-points): from 6 s (bands at 40 k-points) to 7 s (bands at 50 k-points) on 4 vCPUs (AMD EPYC), summing to 19 s.", "Together these used 9.5 vCPU-minutes."]}}